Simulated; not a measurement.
{"formula": "NaFeP2O6F2", "space_group": "P2_1/c", "property": "Bader charges", "method": {"name": "r²SCAN+U (U = 2.5 eV on Fe), with Bader's analysis of the density", "program": "our DFT code", "known_error": "In our tests on over 100 crystals, our DFT code's and VASP's mean charges of an element differed by 0.01 e in the median, and by about 0.3 e at most, in perchlorates, where our DFT code's match a calculation with all the electrons."}, "notes": ["A Bader charge is not an oxidation state: in a salt it's usually smaller, and in an alloy it also counts how the atoms share the space.", "Our own script averages the atoms' charges, and gives any maximum of the density on a bond between two like atoms of a non-metal or metalloid to those atoms.", "The remaining notes are on the crystal's structure and ground state.", "In our tests on oxides, the gap in r²SCAN with a U missed measured ones by 0.5 eV on average, and was about as often too wide as too narrow.", "r²SCAN+U can choose the wrong magnetic order, or give one to a crystal that really has none."], "values": {"mean_charges_e": {"Na": 0.91, "Fe": 2.09, "P": 3.91, "O": -1.52, "F": -0.84}, "mean_basin_volumes_Å3": {"Na": 9.0, "Fe": 7.5, "P": 2.8, "O": 15.7, "F": 15.5}}, "structure": {"cell": {"a": 6.473, "b": 14.155, "c": 6.507, "beta": 95.61}, "sites": [["Na", "4e", 0.1874, 0.0788, 0.0048], ["Fe", "4e", 0.2306, 0.6077, 0.8605], ["P", "4e", 0.2545, 0.1068, 0.5228], ["P", "4e", 0.2726, 0.6541, 0.3648], ["O", "4e", 0.0836, 0.1001, 0.6649], ["O", "4e", 0.1903, 0.596, 0.5366], ["O", "4e", 0.1997, 0.7456, 0.8537], ["O", "4e", 0.2408, 0.0348, 0.349], ["O", "4e", 0.2472, 0.6004, 0.1643], ["O", "4e", 0.4638, 0.1146, 0.6457], ["F", "4e", 0.2173, 0.2025, 0.403], ["F", "4e", 0.4856, 0.1596, 0.0763]], "relaxed_in": "r²SCAN+U (U = 2.5 eV on Fe)", "starting_structure": "a calculated one from the Materials Project"}, "ground_state": {"method": "r²SCAN+U", "program": "our DFT code", "energy_above_hull_meV_per_atom": 0, "magnetic_order": "antiferromagnetic"}, "run_times": {"this_property": ["Our DFT code, r²SCAN+U single point with Bader charges (96 atoms, 36 k-points, spin-polarised): 14 min on 16 vCPUs (AMD EPYC)."]}}